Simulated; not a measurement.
{"formula": "CaAgBiS3", "space_group": "P2_1/m", "property": "relaxed structure and formation energy", "method": {"name": "r²SCAN", "program": "dft", "known_error": "On compounds other than oxides and halides in our tests, it missed measured formation enthalpies by 0.06 eV per atom and volumes by 1.6% on average. Its competing phases and elements may have used any of our builds. Put on one zero, their energies agreed within 0.13 meV per atom in nine of ten, but about one magnetic run in fifty ended in another state."}, "notes": ["A learned potential took the relaxation's first steps, and DFT finished it. No distortion of lower symmetry was looked for, except any that an order of spins or orbitals brings, so the crystal may be unstable against one.", "The values with spin–orbit coupling rest on a further run, with no atom moved. All the others leave it out. In our tests on four compounds of Pb, formation energies lay 0.12 eV per atom below measured enthalpies on average without the coupling, and 0.03 below with it.", "The hull is built from a list of measured and predicted phases of these elements, in the same method. Most of those were relaxed by a learned potential and then loosely by DFT, which in a few left the potential's cell as it was.", "In our tests the cohesive energies of 22 transition metals missed by 0.4 eV per atom on average, and a compound carries its elements' errors in proportion.", "Without spin–orbit coupling, which lowers free atoms of Tl, Pb, Bi and Po, the cohesive energy is too high.", "A label such as S1 counts that element's sites, in the structure's order.", "The formation energy is relative to fcc Ag, fcc Ca, rhombohedral Bi and orthorhombic S₈.", "Our list of phases has no other structure of this formula, so none was compared.", "r²SCAN puts Cu's and Ag's filled d levels too high, so such a compound's gap is typically 0.6 to 1.1 eV too narrow, and can close.", "With spin–orbit coupling a gap in r²SCAN is usually too narrow, so it needn't be nearer the real one than the gap without."], "values": {"formation_energy_eV_per_atom": -0.937, "energy_above_hull_meV_per_atom": 97, "cohesive_energy_eV_per_atom": 3.62, "band_gap_eV": 1.55, "gap_is_direct": false, "least_direct_gap_eV": 1.59, "density_g_per_cm3": 5.34, "volume_Å3_per_atom": 23.47, "magnetic_order": "none", "formation_energy_with_spin_orbit_eV_per_atom": -0.878, "band_gap_with_spin_orbit_eV": 0.81, "least_direct_gap_with_spin_orbit_eV": 0.85, "dimensions_of_bonding": 3, "is_polar": false, "nearest_neighbours_Å": {"Ag–S": 2.58, "Bi–S": 2.73, "Ca–S": 2.93}, "neighbours": {"Ag": "4 S (2 at 2.58, 1 at 2.59 and 1 at 2.77 Å), 2 Ag at 2.78 Å, 2 Bi at 3.27 Å and 1 Ca at 3.30 Å [AgS₄ tetrahedron, angles 90 to 118°]", "Ca": "7 S at 2.93 to 3.08 Å and 1 Ag at 3.30 Å", "Bi": "6 S at 2.73 to 3.00 Å and 2 Ag at 3.27 Å [BiS₆ octahedron, angles 85 to 97°]", "S1": "1 Ag at 2.59 Å, 2 Bi at 2.84 Å and 3 Ca (1 at 3.05 and 2 at 3.08 Å)", "S2": "3 Bi (1 at 2.73 and 2 at 2.86 Å) and 2 Ca at 2.96 Å", "S3": "3 Ag (2 at 2.58 and 1 at 2.77 Å), 2 Ca at 2.93 Å and 1 Bi at 3.00 Å"}, "shortest_distances_of_other_pairs_Å": {"Ca–Ca": 3.98, "Bi–Bi": 3.98}, "lowest_mixture_of_other_formulas": [{"formula": "AgBiS2", "space_group": "P3_121", "share_of_atoms": 0.667, "formation_energy_eV_per_atom": -0.32, "structure_is_from": "our own calculations"}, {"formula": "CaS", "space_group": "Fm-3m", "share_of_atoms": 0.333, "formation_energy_eV_per_atom": -2.461, "structure_is_from": "the Materials Project"}], "energy_above_that_mixture_meV_per_atom": 97}, "structure": {"cell": {"a": 8.244, "b": 3.981, "c": 8.778, "beta": 102.09}, "sites": [["Ag", "2e", 0.0972, 0.25, 0.0843], ["Ca", "2e", 0.186, 0.25, 0.7346], ["Bi", "2e", 0.6709, 0.25, 0.6654], ["S", "2e", 0.0979, 0.25, 0.3795], ["S", "2e", 0.5812, 0.25, 0.3478], ["S", "2e", 0.754, 0.25, 0.0151]], "relaxed_in": "r²SCAN", "before_relaxation": {"source": "a calculated one from the Alexandria database", "space_group": "P2_1/m", "cell": {"a": 8.274, "b": 3.998, "c": 8.805, "beta": 101.58}, "sites": [["Ag", "2e", 0.0981, 0.25, 0.0874], ["Ca", "2e", 0.1835, 0.25, 0.7352], ["Bi", "2e", 0.6698, 0.25, 0.6656], ["S", "2e", 0.098, 0.25, 0.3818], ["S", "2e", 0.5823, 0.25, 0.3471], ["S", "2e", 0.754, 0.25, 0.0152]]}}, "notes_on_the_results": {"notes": ["Through its 4 S, Ag shares edges with 2 Ag, 3 Ca and 2 Bi, and corners with 2 Ag (Ag–S–Ag 101°), 3 Ca and 1 Bi. Through its 7 S, Ca shares faces with 2 Ca, edges with 3 Ag, 2 Ca and 4 Bi, and corners with 3 Ag and 6 Bi. Through its 6 S, Bi shares edges with 2 Ag, 4 Ca and 4 Bi, and corners with 1 Ag and 6 Ca.", "No moments survive from a start with parallel spins.", "The band gap is indirect, from the zone-boundary point k = (0, 0, 0.5) to the zone-boundary point k = (0.5, 0, −0.5). The least direct gap lies at the zone-boundary point k = (0.5, 0, −0.5). Here k is in the reciprocal axes of the conventional cell."]}, "run_times": {"relaxation_and_ground_state": ["The learned potential PET-MAD, first guess at the structure, which DFT may not use (12 atoms): 14 s on 4 vCPUs (AMD EPYC).", "r²SCAN single point, 3 runs (12 atoms): from 7 s (24 k-points) to 20 s (150 k-points) on 4 vCPUs (AMD EPYC), summing to 41 s.", "r²SCAN relaxation (12 atoms, 36 k-points, 8 steps): 22 s on 4 vCPUs (AMD EPYC).", "r²SCAN single point with band energies (12 atoms, 36 k-points, bands at 93 k-points): 13 s on 16 vCPUs (AMD EPYC).", "r²SCAN single point with band energies (12 atoms, 36 k-points, bands at 33 k-points): 17 s on 4 vCPUs (AMD EPYC).", "r²SCAN+SOC single point with band energies, 2 runs (12 atoms, 24 k-points): 11 s (with a search for the band edges over many further k-points) and 12 s (bands at 14 k-points) on 16 vCPUs (AMD EPYC).", "Together these used 16 vCPU-minutes."]}}